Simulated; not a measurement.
{"formula": "Ag2ZnSnTe4", "space_group": "I-4", "property": "Seebeck coefficient against doping and temperature", "of": {"carriers": "electrons"}, "method": {"name": "Boltzmann equation at a constant relaxation time, on r²SCAN's bands with spin–orbit coupling and without rVV10", "program": "The DFT code and BoltzTraP2 26.3.1", "known_error": "In our tests on 18 doped crystals with gaps under 1 eV in r²SCAN, it missed 76 measured coefficients by 24 μV/K in the median, and nine in ten by under 100."}, "notes": ["BoltzTraP2 interpolated the bands from 189 k-points that symmetry leaves distinct, and misses further points near the edges by about 2 meV.", "The undoped values hang on the gap, and the coefficient above all on the assumption that electrons and holes have the same relaxation time. At 300 K they hold only for a perfect crystal, since a real one's defects can outnumber so few carriers.", "Each mass is that of one parabolic band with as many electrons and the same conductivity or Seebeck coefficient. Those are of the electrons alone, and count the undoped crystal's own among them.", "The values without an axis are for grains of all orientations side by side.", "While one sign of carrier conducts, the coefficient depends on how the relaxation time changes with energy, and not on its length. The second set of values has scattering in proportion to the density of states, which in doped crystals missed measurements by more, nearly always falling short, and sometimes had the wrong sign.", "Doping only moves the Fermi level in the static crystal's bands, which is crude at 10²¹ per cm³. Phonon drag and polarons are left out, and whether the crystal can be so doped or so heated isn't calculated.", "The remaining notes are on the crystal's structure and ground state.", "The ground state's two gaps alone don't show whether spin–orbit coupling has inverted the bands.", "r²SCAN+rVV10 puts Cu's and Ag's filled d levels too high, so such a compound's gap is typically 0.6 to 1.1 eV too narrow, and can close.", "With spin–orbit coupling a gap in r²SCAN+rVV10 is usually too narrow, unless the bands are inverted, so it needn't be nearer the real one than the gap without."], "caution": "Some of these results are doubtful; see the notes after them.", "structure": {"cell": {"a": 6.388, "c": 12.38}, "sites": [["Ag", "2a", 0, 0, 0], ["Ag", "2c", 0, 0.5, 0.25], ["Zn", "2b", 0, 0, 0.5], ["Sn", "2d", 0, 0.5, 0.75], ["Te", "8g", 0.241, 0.2419, 0.3806]], "relaxed_in": "r²SCAN+rVV10", "starting_structure": "a calculated one, made by putting other elements into a structure from the Materials Project or the Crystallography Open Database and relaxing it with the learned potential PET-OMat"}, "values": {"net_doping_per_cm3": [1e+18, 1e+19, 1e+20, 1e+21], "seebeck_coefficient_microvolt_per_K": {"300 K": [-183, -126, -64, null], "600 K": [-281, -231, -120, -53], "900 K": [-100, -231, -172, -71]}, "seebeck_coefficient_with_scattering_by_density_of_states_microvolt_per_K": {"300 K": [-86, 40, -6, null], "600 K": [-189, -48, 20, 43], "900 K": [-152, -112, 3, 48]}, "seebeck_coefficient_by_axis_microvolt_per_K": {"a": {"300 K": [-185, -130, -67, null], "600 K": [-290, -239, -129, -61], "900 K": [-120, -246, -184, -80]}, "c": {"300 K": [-178, -118, -55, null], "600 K": [-262, -214, -100, -13], "900 K": [-58, -195, -140, -28]}}, "conductivity_over_relaxation_time_1e18_per_ohm_m_s": {"300 K": [0.31, 1.7, 9.3, null], "600 K": [0.22, 1.3, 8.1, 32], "900 K": [0.73, 1.1, 6.4, 29]}, "conductivity_over_relaxation_time_by_axis_1e18_per_ohm_m_s": {"a": {"300 K": [0.3, 1.7, 9.7, null], "600 K": [0.22, 1.3, 8.6, 40], "900 K": [0.75, 1.2, 7.0, 36]}, "c": {"300 K": [0.34, 1.8, 8.6, null], "600 K": [0.23, 1.3, 7.1, 15], "900 K": [0.7, 1.0, 5.3, 15]}}, "undoped_seebeck_coefficient_microvolt_per_K": {"300 K": -336, "600 K": -156, "900 K": -72}, "undoped_seebeck_coefficient_with_scattering_by_density_of_states_microvolt_per_K": {"300 K": -458, "600 K": -233, "900 K": -156}, "undoped_seebeck_coefficient_by_axis_microvolt_per_K": {"a": {"300 K": -357, "600 K": -167, "900 K": -92}, "c": {"300 K": -302, "600 K": -136, "900 K": -30}}, "undoped_conductivity_over_relaxation_time_1e18_per_ohm_m_s": {"300 K": 0.0034, "600 K": 0.14, "900 K": 0.71}, "undoped_conductivity_over_relaxation_time_by_axis_1e18_per_ohm_m_s": {"a": {"300 K": 0.0032, "600 K": 0.14, "900 K": 0.73}, "c": {"300 K": 0.0039, "600 K": 0.15, "900 K": 0.68}}, "undoped_carriers_of_each_sign_per_cm3": {"300 K": 7700000000000000.0, "600 K": 6.5e+17, "900 K": 5.1e+18}, "fermi_level_above_the_conduction_band_bottom_eV": {"300 K": [0.04, 0.13, 0.26, null], "600 K": [-0.04, 0.07, 0.23, 0.49], "900 K": [-0.07, -0.01, 0.18, 0.46]}, "conductivity_mass_in_electron_masses": {"300 K": [0.09, 0.16, 0.3, null], "600 K": [0.18, 0.22, 0.35, 0.89], "900 K": [0.32, 0.33, 0.44, 0.98]}, "seebeck_mass_in_electron_masses": {"300 K": [0.082, 0.22, 0.47, null], "600 K": [0.22, 0.29, 0.49, 0.89], "900 K": [0.39, 0.41, 0.54, 0.82]}, "highest_power_factor_over_relaxation_time_1e10_W_per_m_K2_s": {"300 K": 4.2, "600 K": 12, "900 K": 20}, "doping_at_that_power_factor_per_cm3": {"300 K": 5e+19, "600 K": 9e+19, "900 K": 2e+20}, "seebeck_coefficient_at_that_power_factor_microvolt_per_K": {"300 K": -89, "600 K": -124, "900 K": -138}, "with_a_coefficient_of_at_least_100_microvolt_per_K": {"highest_power_factor_over_relaxation_time_1e10_W_per_m_K2_s": {"300 K": 4.1}, "doping_at_that_power_factor_per_cm3": {"300 K": 3e+19}, "seebeck_coefficient_at_that_power_factor_microvolt_per_K": {"300 K": -100}}, "gap_of_these_bands_eV": 0.27}, "ground_state": {"method": "r²SCAN+rVV10", "program": "dft", "energy_above_hull_meV_per_atom": 18, "magnetic_order": "none"}, "notes_on_the_results": {"notes": ["The undoped crystal's own electrons and holes change the coefficient by 10 μV/K or more up to 10¹⁸ per cm³ at 600 K and up to 10¹⁹ at 900 K, and the second set's often at heavier doping and lower temperature too. Those values hang on the gap, and on giving electrons and holes the same relaxation time. r²SCAN usually makes a gap too narrow. HSE06 gives these bands a gap of 0.69 eV.", "The bands have a gap of 0.27 eV, against a gap of 0.45 eV without spin–orbit coupling.", "Within 0.3 eV of their bottom, the conduction bands have minima at Γ (one valley) and at the zone-boundary point k = (0.5, 0.5, 0) (2 valleys, 0.14 eV higher). Here k is in the reciprocal axes of the conventional cell. Valleys with a barrier of under 15 meV between them count as one.", "A null Seebeck coefficient at one doping is where the Fermi level would lie over 0.5 eV beyond the gap, which wasn't calculated.", "The highest power factor is sought among the dopings of 10¹⁷ to 10²¹ per cm³ that give the coefficient the carriers' own sign, and leave the Fermi level within 0.5 eV of the gap. At 300 K its coefficient is under 100 μV/K in size, so the carriers' own conduction of heat would leave a poor thermoelectric."]}, "run_times": {"this_property": ["r²SCAN single point, 2 runs (8 atoms): 10 s (36 k-points) and 22 s (144 k-points) on 4 vCPUs.", "r²SCAN single point with band energies, 2 runs (8 atoms, 5×5×5 k-mesh): 15 s (bands at 3 k-points) and 41 s (bands at 80 k-points) on 4 vCPUs.", "r²SCAN+SOC single point with band energies (8 atoms, 75 k-points, bands at 26 k-points): 1.7 min on 4 vCPUs (Intel Xeon Platinum 8375C).", "r²SCAN+SOC single point with band energies, 3 runs (8 atoms, 75 k-points): from 20 s (bands at 15 k-points) to 57 s (bands at 100 k-points) on 16 vCPUs, summing to 1.8 min.", "BoltzTraP2, band interpolation and Boltzmann transport (8 atoms, 10 bands, 189 irreducible k-points): 13 s on 4 vCPUs (AMD EPYC).", "BoltzTraP2, band interpolation and search for valleys (8 atoms, 10 bands, 189 irreducible k-points): 11 s on 4 vCPUs (AMD EPYC).", "Together these used 43 vCPU-minutes."]}}